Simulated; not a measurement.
{"formula": "Rb5PdAs2", "space_group": "P6_3/mmc", "property": "Bader charges", "method": {"name": "r²SCAN+rVV10, with Bader's analysis of the density", "program": "our DFT code", "known_error": "In our tests on over 100 crystals, our DFT code's and VASP's mean charges of an element differed by 0.01 e in the median, and by about 0.3 e at most, in perchlorates, where our DFT code's match a calculation with all the electrons."}, "notes": ["A Bader charge is not an oxidation state: in a salt it's usually smaller, and in an alloy it also counts how the atoms share the space.", "Our own script averages the atoms' charges, and gives any maximum of the density on a bond between two like atoms of a non-metal or metalloid to those atoms.", "Electrons between the atoms, as in an electride, count as an atom's unless the density has a maximum there.", "The remaining notes are on the crystal's structure and ground state.", "r²SCAN+rVV10 can give a metal moments that are too large, or that the real one lacks, and can choose the wrong order."], "caution": "The crystal's structure or ground state is in some doubt; see the notes after the results.", "structure": {"cell": {"a": 5.881, "c": 19.706}, "sites": [["Rb", "2c", "1/3", "2/3", 0.25], ["Rb", "4e", 0, 0, 0.1544], ["Rb", "4f", "1/3", "2/3", 0.0502], ["Pd", "2d", "1/3", "2/3", 0.75], ["As", "4f", "1/3", "2/3", 0.6268]], "relaxed_in": "r²SCAN+rVV10", "starting_structure": "a calculated one, made by putting other elements into a structure from the Materials Project or the Crystallography Open Database and relaxing it with the learned potential PET-OMat"}, "values": {"mean_charges_e": {"Rb": 0.69, "Pd": -0.68, "As": -1.39}, "mean_basin_volumes_Å3": {"Rb": 32.1, "Pd": 32.6, "As": 50.0}}, "ground_state": {"method": "r²SCAN+rVV10", "program": "our DFT code", "energy_above_hull_meV_per_atom": 6, "magnetic_order": "antiferromagnetic", "kind_of_order_is_decided_in_this_method": false}, "notes_on_the_results": {"notes": ["The remaining notes are on the crystal's structure and ground state.", "The magnetic order is undecided, since the lowest states are too close to rank with confidence."]}, "run_times": {"this_property": ["Our DFT code, r²SCAN+rVV10 single point with Bader charges (16 atoms, 243 k-points, spin-polarised): 89 s on 16 vCPUs (Intel Xeon)."]}}